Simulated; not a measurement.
{"formula": "SrLa2SnN", "space_group": "P4/mmm", "property": "plasma frequency and Fermi velocity", "method": {"name": "r²SCAN+rVV10", "program": "The DFT code and BoltzTraP2 26.3.1", "known_error": "In our tests on 28 metals, its plasma frequencies missed the measured ones by 13% in the median and were mostly too high, most of all in the magnets Fe and FeSn, at 1.7 and 2.6 times the measured."}, "notes": ["BoltzTraP2 interpolated the bands from 150 irreducible k-points. The sums over the Fermi surface are at 300 K, without spin–orbit coupling. The plasma frequency is Drude's, unscreened. All electrons are taken to have one mean free path λ, which isn't calculated. Correlations that make electrons heavier are left out."], "values": {"plasma_frequency_eV": 3.24, "rms_fermi_velocity_1e5_m_per_s": 4.94, "resistivity_times_mean_free_path_1e-16_ohm_m2": 23.4, "lowest_plasma_frequency_eV": 3.01, "highest_plasma_frequency_eV": 3.35, "resistivity_times_mean_free_path_along_best_axis_1e-16_ohm_m2": 21.7, "resistivity_times_mean_free_path_along_worst_axis_1e-16_ohm_m2": 27.7}, "structure": {"cell": {"a": 5.075, "c": 5.201}, "sites": [["Sr", "1a", 0, 0, 0], ["La", "2e", 0, 0.5, 0.5], ["Sn", "1c", 0.5, 0.5, 0], ["N", "1b", 0, 0, 0.5]], "relaxed_in": "r²SCAN+rVV10", "starting_structure": "a calculated one from the Alexandria database"}, "ground_state": {"method": "r²SCAN+rVV10", "program": "dft", "energy_above_hull_meV_per_atom": 24, "magnetic_order": "none"}, "notes_on_the_results": {"notes": ["The plasma frequency is 3.35 eV in the ab plane and 3.01 along c, with a root mean square of 3.24. On their own k-mesh, these sums have 0.44 states per eV and atom at the Fermi level.", "The resistivity times λ is 21.7 × 10⁻¹⁶ Ω m² in the ab plane and 27.7 along c, with a harmonic mean of 23.4."]}, "run_times": {"this_property": ["r²SCAN+rVV10 single point with band energies, 2 runs (5 atoms, 320 k-points): 11 s (bands at 70 k-points) and 12 s (bands at 150 k-points) on 4 vCPUs (AMD EPYC).", "r²SCAN+rVV10 single point with band energies (5 atoms, 320 k-points, bands at 320 k-points): 6 s on 16 vCPUs (AMD EPYC).", "BoltzTraP2, band interpolation and Boltzmann transport, 2 runs (5 atoms, 5 bands): 5 s (70 irreducible k-points) and 5 s (150 irreducible k-points) on 4 vCPUs (AMD EPYC).", "Together these used 3.8 vCPU-minutes."]}}